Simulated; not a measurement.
{"formula": "RbAgZrSe2S", "space_group": "P2_1/m", "property": "Bader charges", "method": {"name": "r²SCAN+rVV10, with Bader's analysis of the density", "program": "our DFT code", "known_error": "In our tests on over 100 crystals, our DFT code's and VASP's mean charges of an element differed by 0.01 e in the median, and by about 0.3 e at most, in perchlorates, where our DFT code's match a calculation with all the electrons."}, "notes": ["Sites are numbered by element in the order of the structure's list, and are given only where an element's atoms differ by 0.05 e or more.", "A Bader charge is not an oxidation state: in a salt it's usually smaller, and in an alloy it also counts how the atoms share the space.", "Our own script averages the atoms' charges, and gives any maximum of the density on a bond between two like atoms of a non-metal or metalloid to those atoms.", "The remaining notes are on the crystal's structure and ground state.", "r²SCAN+rVV10 puts Cu's and Ag's filled d levels too high, so such a compound's gap is typically 0.6 to 1.1 eV too narrow, and can close."], "structure": {"cell": {"a": 8.442, "b": 3.93, "c": 9.914, "beta": 111.04}, "sites": [["Rb", "2e", 0.2439, 0.25, 0.2256], ["Ag", "2e", 0.4283, 0.25, 0.8937], ["Zr", "2e", 0.8174, 0.25, 0.3487], ["Se", "2e", 0.3931, 0.25, 0.6228], ["Se", "2e", 0.7696, 0.25, 0.069], ["S", "2e", 0.9693, 0.25, 0.6291]], "relaxed_in": "r²SCAN+rVV10", "starting_structure": "a calculated one from the Open Quantum Materials Database"}, "values": {"mean_charges_e": {"Rb": 0.81, "Ag": 0.18, "Zr": 2.11, "Se": -0.94, "S": -1.21}, "charges_of_unlike_sites_e": {"Se1": -1.01, "Se2": -0.87}, "mean_basin_volumes_Å3": {"Rb": 27.0, "Ag": 19.4, "Zr": 13.1, "Se": 33.1, "S": 27.8}}, "ground_state": {"method": "r²SCAN+rVV10", "program": "our DFT code", "energy_above_hull_meV_per_atom": 0, "magnetic_order": "none"}, "run_times": {"this_property": ["Our DFT code, r²SCAN+rVV10 single point with Bader charges (12 atoms, 120 k-points): 16 s on 16 vCPUs (Intel Xeon)."]}}